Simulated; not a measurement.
{"formula": "SrRuO3", "space_group": "I4/mcm", "property": "dilute substitutional solute", "of": {"solute": "Te"}, "method": {"name": "r²SCAN supercell, relaxed in a fixed cell and corrected for its strain", "program": "dft", "known_error": "In pure non-magnetic metals, plain r²SCAN missed 22 measured heats of solution by 0.13 eV on average and up to 0.5, 32 changes of volume by 0.6 Å³ and up to 3.8, with transition metals' the worst, and 18 bindings with a vacancy by 0.07 eV and up to 0.2, and all three heats at saturation were 0.3 to 0.7 eV too high; no compound was checked; no magnet was checked in this functional."}, "notes": ["One atom of Te took the place of one of Ru or Sr or O in a ferromagnetic supercell of 60 atoms that repeats every 9.6 Å, and the atoms were relaxed in the fixed cell. Each of four unlike sites was calculated.", "An element's sites are numbered in the order in which the structure lists them.", "The remaining notes are on the crystal's structure and ground state.", "A real form can lie above another if it is made at high pressure or temperature. DFT can also misrank two forms, as r²SCAN puts rutile above anatase, and hcp Co above bcc.", "Without a U, r²SCAN can turn an insulating oxide or halide with moments into a metal.", "r²SCAN can give a metal moments that are too large, or that the real one lacks, and can choose the wrong order."], "caution": "The crystal's structure or ground state is in some doubt; see the notes after the results.", "values": {"replaces": "Ru", "heat_of_solution_from_its_element_eV": 0.02, "chemical_potential_of_the_replaced_atom_for_that_heat_from_its_element_eV": -1.12, "heat_of_solution_at_saturation_eV": 1.48, "change_of_volume_Å3_per_solute_atom": 5.7}, "structure": {"cell": {"a": 5.519, "c": 7.965}, "sites": [["Sr", "4b", 0, 0.5, 0.25], ["Ru", "4c", 0, 0, 0], ["O", "4a", 0, 0, 0.25], ["O", "8h", 0.2059, 0.7059, 0]], "relaxed_in": "r²SCAN", "starting_structure": "a calculated one from the Materials Project"}, "ground_state": {"method": "r²SCAN", "program": "dft", "energy_above_hull_meV_per_atom": 6, "magnetic_order": "ferromagnetic"}, "notes_on_the_results": {"notes": ["Its heat of solution on Ru is 0.02 eV, counted from trigonal Te (space group P3_121). That is for the growth of the host that favours the solute most, with a chemical potential, counted from the element at 0 K, of −1.12 eV for Ru, in equilibrium with solid Sr₅Ru₄O₁₅ (structure by analogy). The heat would be 1.62 eV on Sr, 5.37 eV on O1 and 5.76 eV on O2, in the growth that favours each. So those differences needn't be site preferences. The Te prefers the site of Ru to that of Sr by 1.60 eV where the host is grown poorest in Ru or Sr, and the site of Ru to that of Sr by 1.45 eV where it is poorest in O. At saturation the heat on Ru is 1.48 eV, with chemical potentials, counted from the elements at 0 K, of −0.51 eV for Te and −0.17 eV for Ru, in equilibrium with solid RuO₂ from the Materials Project, solid RuTe₂ from the Materials Project and solid Sr₃TeO₆ from the Materials Project. The higher the heat at saturation, the less dissolves.", "With the Te on Ru, relaxing moves the nearest atoms: 6 O by 0.05 Å inwards. The Te stays on the site, and as nearest neighbours has 6 O at 1.93 Å. By the cell's stress and the host's bulk modulus, each atom of Te would swell the crystal by 5.7 Å³, or 47% of a mean atom's volume. For the fixed cell's strain, 0.02 eV has been taken off its energy there. The solute is set against the supercell relaxed without it, which lies 0.08 eV under the undistorted crystal. The Te has next to no moment. It changes the crystal's net moment by −4.10 μB.", "On Sr the Te would change the volume by +4.3 Å³, ends 0.68 Å off the site, and has 5 O at 2.09 to 2.15 Å. On O1 it would change the volume by +27.4 Å³, ends 0.76 Å off the site, and has 2 Ru at 2.41 Å, 2 O at 2.84 Å and 2 Sr at 2.86 Å.", "With the Te on O2, a check fails. One Sr lies 6.2 Å away, about as far as the supercell reaches, yet its bond to one O, which is 4.6 Å from the defect, goes from 3.03 to 2.61 Å. So the distortion may be that of the defect and its copies together, and a lone one's may differ. That bears only on a much dearer site's figure.", "No site between the atoms was calculated. Each cell was relaxed again after the Te had been pushed 0.3 Å off its place, so that no symmetry could hold it. That gained no more than 0.02 eV. A lower form may still have been missed. Zero-point motion and the entropy of vibrations are left out.", "The remaining notes are on the crystal's structure and ground state.", "The crystal lies 6 meV per atom above another structure of this formula, one from the Materials Project in space group Pnma.", "The Ru ions lie on a symmetry axis and, by a rough count from the net moment, may have their d level partly filled, and no run started from a Jahn–Teller distortion that alternates from ion to ion. So r²SCAN could have missed a gap that needs such a distortion, or an order of the orbitals or charges.", "The ground state leaves out spin–orbit coupling, which is strong on Ru, and can change or remove the moments, and with them the order and any gap."]}, "run_times": {"this_property": ["Choice of a supercell: 2 s on 16 vCPUs (AMD EPYC).", "r²SCAN single point, 10 runs (spin-polarised): from 26 s (10 atoms, 1,296 k-points) to 13 min (60 atoms, 216 k-points) on 16 vCPUs (AMD EPYC), summing to 76 min.", "r²SCAN single point (60 atoms, 216 k-points, spin-polarised): 7.1 min on 32 vCPUs (AMD EPYC).", "r²SCAN relaxation in a fixed cell, 12 runs (60 atoms, 3×3×3 k-mesh, spin-polarised): from 65 s (5 steps) to 4.5 min (11 steps) on 16 vCPUs (AMD EPYC), summing to 35 min.", "Together these used 33 vCPU-hours.", "Its runs, timed or not, include those on the perfect crystal, but not any shared ones behind its elements' energies and its competing phases."]}}